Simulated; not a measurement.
{"formula": "CrGe2F6", "space_group": "C2/c", "property": "Bader charges", "method": {"name": "r²SCAN+U+rVV10 (U = 1 eV on Cr), with Bader's analysis of the density", "program": "our DFT code", "known_error": "In our tests on over 100 crystals, our DFT code's and VASP's mean charges of an element differed by 0.01 e in the median, and by about 0.3 e at most, in perchlorates, where our DFT code's match a calculation with all the electrons."}, "notes": ["A Bader charge is not an oxidation state: in a salt it's usually smaller, and in an alloy it also counts how the atoms share the space.", "Our own script averages the atoms' charges, and gives any maximum of the density on a bond between two like atoms of a non-metal or metalloid to those atoms.", "The remaining notes are on the crystal's structure and ground state.", "In our tests on five chlorides and bromides, the gap in r²SCAN with a U was up to 1.5 eV too narrow. We have tested no fluoride, whose gap may be several eV too narrow.", "r²SCAN+U+rVV10 can choose the wrong magnetic order, or give one to a crystal that really has none."], "caution": "The crystal's structure or ground state is in some doubt; see the notes after the results.", "values": {"mean_charges_e": {"Cr": 1.63, "Ge": 1.52, "F": -0.78}, "mean_basin_volumes_Å3": {"Cr": 10.4, "Ge": 17.5, "F": 13.6}}, "structure": {"cell": {"a": 9.329, "b": 10.723, "c": 5.35, "beta": 108.26}, "sites": [["Cr", "4e", 0, 0.0852, 0.25], ["Ge", "8f", 0.1483, 0.3738, 0.1315], ["F", "8f", 0.1173, 0.3457, 0.4515], ["F", "8f", 0.1267, 0.0712, 0.6209], ["F", "8f", 0.1467, 0.1998, 0.1011]], "relaxed_in": "r²SCAN+U+rVV10 (U = 1 eV on Cr)", "starting_structure": "a calculated one from the Alexandria database"}, "ground_state": {"method": "r²SCAN+U+rVV10", "program": "our DFT code", "energy_above_hull_meV_per_atom": 176, "magnetic_order": "antiferromagnetic"}, "notes_on_the_results": {"notes": ["The remaining notes are on the crystal's structure and ground state.", "The crystal's relaxation moved far from the starting structure.", "Another structure of this formula, one from Alexandria in space group P-1, lies 45 meV per atom below the crystal."]}, "run_times": {"this_property": ["Our DFT code, r²SCAN+U+rVV10 single point with Bader charges (18 atoms, 168 k-points, spin-polarised): 55 s on 16 vCPUs (AMD EPYC)."]}}